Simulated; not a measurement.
{"formula": "Na3TaS4", "space_group": "Fdd2", "property": "electric field gradients and quadrupole couplings", "method": {"name": "r²SCAN", "program": "dft", "known_error": "In our tests on 74 crystals, 83 quadrupole couplings of various elements lay typically 10% from the measured ones, and within 25% four times in five, though small ones can be far off."}, "notes": ["The gradients are for atoms at rest. Vzz is the tensor's principal value of largest size. A coupling is the size of eQVzz/h, for the isotope's tabulated quadrupole moment Q (Stone, IAEA, INDC(NDS)-0833, 2021). A site's number counts its element's sites in the structure's order.", "Spin–orbit coupling is left out, which can move the gradients at and beside Ta. In our tests it moved some heavy elements' by next to nothing, and Bi's in Bi₂Se₃ by over half.", "The remaining notes are on the crystal's structure and ground state.", "The gap in r²SCAN is typically 20 to 30% too narrow, by our tests."], "caution": "Some of these results are doubtful; see the notes after them.", "structure": {"cell": {"a": 27.12, "b": 28.482, "c": 7.916}, "sites": [["Na", "8a", 0, 0, 0], ["Na", "8a", 0, 0, 0.4833], ["Na", "16b", 0.0028, 0.2469, 0.0132], ["Na", "16b", 0.026, 0.377, 0.7275], ["Na", "16b", 0.0937, 0.144, 0.3671], ["Na", "16b", 0.1105, 0.3434, 0.157], ["Na", "16b", 0.1208, 0.4725, 0.2209], ["Ta", "16b", 0.0104, 0.1147, 0.7969], ["Ta", "16b", 0.1232, 0.0069, 0.2922], ["S", "16b", -0.0002, 0.3447, 0.0534], ["S", "16b", 0.0501, 0.1586, 0.9943], ["S", "16b", 0.0545, 0.0488, 0.7444], ["S", "16b", 0.0566, 0.0535, 0.2485], ["S", "16b", 0.0645, 0.4062, 0.4063], ["S", "16b", 0.0754, 0.2868, 0.7427], ["S", "16b", 0.0836, 0.2494, 0.2959], ["S", "16b", 0.0961, 0.436, 0.8879]], "relaxed_in": "r²SCAN", "starting_structure": "a calculated one from the Materials Project"}, "values": {"sites": {"Na1": {"Vzz_1e21_V_per_m2": 1.0, "asymmetry": 0.34, "Vzz_axis": "at 88° to its shortest bond (to S)", "isotope": "23Na", "quadrupole_coupling_size_MHz": 2.52, "highest_NQR_line_MHz": 1.28}, "Na2": {"Vzz_1e21_V_per_m2": 1.0, "asymmetry": 0.45, "Vzz_axis": "at 88° to its shortest bond (to S)", "isotope": "23Na", "quadrupole_coupling_size_MHz": 2.52, "highest_NQR_line_MHz": 1.3}, "Na3": {"Vzz_1e21_V_per_m2": -0.6, "asymmetry": 0.51, "Vzz_axis": "towards a neighbouring S", "isotope": "23Na", "quadrupole_coupling_size_MHz": 1.51, "highest_NQR_line_MHz": 0.788}, "Na4": {"Vzz_1e21_V_per_m2": -0.46, "asymmetry": 0.85, "Vzz_axis": "at 26° to its shortest bond (to S)", "isotope": "23Na", "quadrupole_coupling_size_MHz": 1.15, "highest_NQR_line_MHz": 0.643}, "Na5": {"Vzz_1e21_V_per_m2": -0.56, "asymmetry": 1.0, "isotope": "23Na", "quadrupole_coupling_size_MHz": 1.41, "highest_NQR_line_MHz": 0.813}, "Na6": {"Vzz_1e21_V_per_m2": -0.62, "asymmetry": 0.97, "Vzz_axis": "towards a neighbouring S", "isotope": "23Na", "quadrupole_coupling_size_MHz": 1.57, "highest_NQR_line_MHz": 0.899}, "Na7": {"Vzz_1e21_V_per_m2": 0.34, "asymmetry": 0.52, "Vzz_axis": "at 64° to its shortest bond (to S)", "isotope": "23Na", "quadrupole_coupling_size_MHz": 0.846, "highest_NQR_line_MHz": 0.442}, "Ta1": {"Vzz_1e21_V_per_m2": -4.35, "asymmetry": 0.53, "isotope": "181Ta", "quadrupole_coupling_size_MHz": 333, "highest_NQR_line_MHz": 69.3}, "Ta2": {"Vzz_1e21_V_per_m2": 5.65, "asymmetry": 0.32, "isotope": "181Ta", "quadrupole_coupling_size_MHz": 433, "highest_NQR_line_MHz": 91.8}, "S1": {"Vzz_1e21_V_per_m2": 1.19, "asymmetry": 0.72, "isotope": "33S", "quadrupole_coupling_size_MHz": 2.0, "highest_NQR_line_MHz": 1.08}, "S2": {"Vzz_1e21_V_per_m2": -1.21, "asymmetry": 0.6, "isotope": "33S", "quadrupole_coupling_size_MHz": 2.03, "highest_NQR_line_MHz": 1.08}, "S3": {"Vzz_1e21_V_per_m2": 1.04, "asymmetry": 0.82, "isotope": "33S", "quadrupole_coupling_size_MHz": 1.75, "highest_NQR_line_MHz": 0.97}, "S4": {"Vzz_1e21_V_per_m2": 1.01, "asymmetry": 0.34, "isotope": "33S", "quadrupole_coupling_size_MHz": 1.7, "highest_NQR_line_MHz": 0.864}, "S5": {"Vzz_1e21_V_per_m2": -0.84, "asymmetry": 0.3, "isotope": "33S", "quadrupole_coupling_size_MHz": 1.4, "highest_NQR_line_MHz": 0.712}, "S6": {"Vzz_1e21_V_per_m2": 0.57, "asymmetry": 0.73, "isotope": "33S", "quadrupole_coupling_size_MHz": 0.949, "highest_NQR_line_MHz": 0.515}, "S7": {"Vzz_1e21_V_per_m2": 0.89, "asymmetry": 0.94, "isotope": "33S", "quadrupole_coupling_size_MHz": 1.49, "highest_NQR_line_MHz": 0.844}, "S8": {"Vzz_1e21_V_per_m2": -1.39, "asymmetry": 0.62, "isotope": "33S", "quadrupole_coupling_size_MHz": 2.33, "highest_NQR_line_MHz": 1.24}}}, "ground_state": {"method": "r²SCAN", "program": "dft", "energy_above_hull_meV_per_atom": 0, "magnetic_order": "none"}, "notes_on_the_results": {"notes": ["Where the asymmetry is near 1, Vzz's sign and axis say little."]}, "run_times": {"this_property": ["r²SCAN single point with electric field gradients (64 atoms, 24 k-points): 91 s on 16 vCPUs (Intel Xeon)."]}}